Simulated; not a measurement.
{"formula": "ZnAlAsSe", "space_group": "R3m", "property": "point defect", "of": {"defect": "O on As's site"}, "method": {"name": "HSE06 supercell at one k-point, with the atoms held where r²SCAN left them after a search in PBEsol, and corrected for its size", "program": "VASP 6.6.1, with our DFT code for the band gap and the permittivities, and pydefect 0.10.1 for the correction", "known_error": "Twenty donors' levels were 0.13 eV from measured ones on average, but the eight deeper than 0.1 eV were 0.3 off and the worst 1.2."}, "notes": ["Charges from +1 to −1 were calculated, in a supercell of 48 atoms whose images lie 10.6 Å apart. There, at one mean-value k-point, away from Γ, VASP relaxed nine defect structures with PBEsol, and then, with r²SCAN, the best at each charge that the defect held. A relaxation stops, often at its first step in the second functional, once it is predicted to gain under 4 meV more in the first or 8 meV in the second, and that gain is counted. One that runs out of steps may have up to 50 meV left. The size correction (after Kumagai and Oba) uses a static permittivity of 10.0.", "Only the nearest neighbours are listed, so longer bonds may be left out.", "The remaining notes are on the crystal's structure and ground state.", "The gap in r²SCAN is typically 20 to 30% too narrow, by our tests."], "caution": "Some of these results are doubtful; see the notes after them.", "structure": {"cell": {"a": 4.011, "c": 19.629}, "sites": [["Zn", "3a", 0, 0, 0], ["Al", "3a", 0, 0, 0.496], ["As", "3a", 0, 0, 0.1234], ["Se", "3a", 0, 0, 0.6205]], "relaxed_in": "r²SCAN", "starting_structure": "a calculated one, made by putting other elements into a structure from the Materials Project or the Crystallography Open Database and relaxing it with the learned potential PET-OMat"}, "values": {"host_band_gap_eV": 2.42, "stable_charges": [1, -1], "transition_levels": [{"charges": "+1/-1", "above_valence_band_eV": 1.63, "below_conduction_band_eV": 0.78}]}, "ground_state": {"method": "r²SCAN", "program": "our DFT code", "energy_above_hull_meV_per_atom": 1, "magnetic_order": "none"}, "notes_on_the_results": {"notes": ["VASP then ran HSE06 on four of the defect's structures and on the perfect cell, with the atoms held. Those are the states that were stable in r²SCAN or might become so, and the hybrid hasn't tested any other charge. The valence-band top is the perfect cell's highest level, moved by r²SCAN's step from its k-point to the true top, and the gap of 2.4 eV is HSE06's by our DFT code.", "As the Fermi level rises through the gap, the defect's charge goes from +1 to −1. (+1/−1) lies 1.63 eV above the valence-band top and 0.78 eV below the conduction-band bottom. It takes more than one electron at once (negative U), and there the charge 0 lies 0.34 eV higher.", "Counting from the valence-band top, the study from r²SCAN's energies, in the same gap, has (+1/−1) at 1.56 eV.", "At a charge of +1, it has 3 Al at 1.93 Å, where As had 1 Zn at 2.42 Å and 3 Al at 2.44 Å (of which 1 Zn is now 3.78 Å away), and lies 0.6 Å off the site, and one Zn atom has moved 0.8 Å away from the defect's site. At a charge of −1, it has 2 Al at 1.74 Å, where As had 1 Zn at 2.42 Å and 3 Al at 2.44 Å (of which 1 Zn is now 2.93 Å away and 1 Al is now 3.00 Å away), and lies 1.0 Å off the site, and one Zn atom has moved 1.0 Å off its site.", "HSE06 often makes so wide a gap too narrow, by a few tenths of an eV or, in the widest, by over 2 eV, so levels may lie further from one edge or both than is given, and one just inside the true gap may be missed."]}, "run_times": {"this_property": ["Our DFT code, r²SCAN single point (4 atoms, 108 k-points): 3 s on 4 vCPUs (AMD EPYC 9R45).", "Our DFT code, HSE06 single point (4 atoms, 108 k-points): 9 s on 16 vCPUs (AMD EPYC).", "Our DFT code, r²SCAN single point with band energies (4 atoms, 196 k-points, bands at 4 k-points): 8 s on 4 vCPUs (AMD EPYC).", "Our DFT code, r²SCAN DFPT Γ-point phonons, permittivity and Born charges with their ground state (4 atoms, 196 k-points, further k-points of its own for the field's response): 57 s on 4 vCPUs (Intel Xeon 6975P-C).", "pydefect, finite-size charge corrections, 14 runs: 2 to 3 s each on 4 vCPUs (AMD EPYC), summing to 34 s.", "Its runs, timed or not, include those on the perfect crystal, and the semilocal search for the defect's structures."]}}